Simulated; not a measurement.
{"formula": "C13H8BrN3O", "space_group": "P-1", "property": "spin–orbit splittings at the band edges", "method": {"name": "r²SCAN with spin–orbit coupling", "program": "dft", "known_error": "In our tests on 11 semiconductors with no atom heavier than tellurium, r²SCAN's split-off energies were typically 5% under the measured ones (in Carrier and Wei, arXiv:cond-mat/0403409), while its gaps are usually too narrow, and its spin splittings have had only one test against measurement (Sakano et al., arXiv:1205.3005)."}, "notes": ["The bands, and so the gap, were made self-consistent with spin–orbit coupling, with no atom moved.", "The crystal has an inversion, which with time reversal keeps every level twofold, so no band's spins are split.", "Coordinates of k are in the reciprocal axes of the conventional cell.", "The remaining notes are on the crystal's structure and ground state.", "In a crystal of molecules, the gap in r²SCAN+rVV10 was typically 35 to 45% narrower than by G₀W₀ in our tests."], "structure": {"cell": {"a": 6.689, "b": 9.09, "c": 10.067, "alpha": 111.97, "beta": 93.15, "gamma": 98.72}, "sites": [["C", "2i", 0.036, 0.3146, 0.4261], ["C", "2i", 0.0459, 0.2746, 0.7817], ["C", "2i", 0.0422, 0.5876, 0.1887], ["C", "2i", 0.0657, 0.8704, 0.3215], ["C", "2i", 0.1021, 0.7339, 0.6969], ["C", "2i", 0.127, 0.1464, 0.1576], ["C", "2i", 0.233, 0.2725, 0.853], ["C", "2i", 0.2284, 0.2752, 0.4121], ["C", "2i", 0.2292, 0.5984, 0.2606], ["C", "2i", 0.2742, 0.1876, 0.2748], ["C", "2i", 0.3251, 0.7493, 0.3635], ["C", "2i", 0.3869, 0.2539, 0.9091], ["C", "2i", 0.3831, 0.3366, 0.5425], ["H", "2i", -0.0042, 0.3829, 0.5313], ["H", "2i", 0.0032, 0.9799, 0.3479], ["H", "2i", 0.0367, 0.5277, 0.8903], ["H", "2i", 0.1599, 0.0801, 0.0492], ["H", "2i", 0.2514, 0.7006, 0.6886], ["H", "2i", 0.3012, 0.4946, 0.2391], ["H", "2i", 0.4219, 0.1538, 0.2574], ["H", "2i", 0.4382, 0.1074, 0.4829], ["O", "2i", 0.4048, 0.4752, 0.6312], ["N", "2i", 0.0584, 0.8156, 0.8297], ["N", "2i", 0.2461, 0.8833, 0.391], ["N", "2i", 0.4961, 0.2254, 0.548], ["Br", "2i", 0.3934, 0.7814, 0.0055]], "relaxed_in": "r²SCAN+rVV10", "starting_structure": "a measured one from the Crystallography Open Database"}, "values": {"r²SCAN_gap_without_the_coupling_eV": 2.66, "r²SCAN_gap_with_the_coupling_eV": 2.66, "valence_top_at": "zone-boundary point k = (0, 0.5, 0)", "conduction_bottom_at": "zone-boundary point k = (0, 0, 0.5)", "valence_spin_splitting_meV": 0, "valence_spin_splitting_coefficient_α_eV_Å": 0, "conduction_spin_splitting_meV": 0, "conduction_spin_splitting_coefficient_α_eV_Å": 0}, "ground_state": {"method": "r²SCAN+rVV10", "program": "dft", "energy_above_hull_meV_per_atom": 365, "magnetic_order": "none"}, "notes_on_the_results": {"notes": ["Without the coupling, neither edge is a threefold level that lies clear of the other bands, so no split-off energy is given."]}, "run_times": {"this_property": ["r²SCAN single point, 2 runs (52 atoms): 9 s (24 k-points) and 10 s (80 k-points) on 16 vCPUs (AMD EPYC).", "r²SCAN single point with band energies, 2 runs (52 atoms, 24 k-points): 10 s (bands at 31 k-points) and 23 s (bands at 76 k-points) on 16 vCPUs.", "r²SCAN+SOC single point with band energies (52 atoms, 24 k-points, with a search for the band edges over many further k-points): 16 s on 16 vCPUs (AMD EPYC).", "Together these used 18 vCPU-minutes."]}}